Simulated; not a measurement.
{"material": "Al on 3C-SiC(110)", "family": "contacts to silicon carbide", "design": {"semiconductor": "3C-SiC", "face": "(110)", "contact": "Al"}, "name": "Al on 3C-SiC(110)", "semiconductor": "3C-SiC", "semiconductor_face": "(110)", "contact": "Al", "contact_structure": "fcc", "contact_space_group": "Fm-3m", "spin": "none, so any magnetic order is left out", "terminating_element": null, "segregated_element": null, "method": "Periodic cells of alternating semiconductor and contact, each with two interfaces and its own orientation of the contact, which takes the strain. The learned potential PET-MAD chose each cell's endings and arrangement. Our DFT code then relaxed all but the semiconductor's middle in r²SCAN (PAW, 480 eV). A barrier joins r²SCAN's Fermi level to the bulk's HSE06 band edges through the electrostatic potential in that middle, with spin–orbit coupling in the valence edge. It and the interface energy are means of the cell's two interfaces. The interface energy is against the bulk semiconductor and the strained contact, whose strain energy is the learned potential's, at the chemical potentials given, which are in the middle of any range that is left free, and against the pure element for any added atoms. That with no reservoir has each cell at the potentials that favour it least, of those that the two crystals allow. A relaxation has settled once its forces are under 0.12 eV/Å and the next step promises under 0.03 eV, or once they are under 0.35 eV/Å and two steps have gained under 0.03 eV.", "check_against_measurements": {"summary": "This method failed its comparison with measurements on such contacts. Against 8 published barriers of cleanly laid or reacted contacts on bare 6H-SiC, it was 0.39 eV off (root mean square), and 0.18 eV too high on average. Seven more, on oxygen-covered 3C-SiC, were 0.71 eV too low. Over all 15, the difference between two contacts was 0.51 eV off, which is worse than the 0.41 eV of predicting none, and had the right sign in only 12 of 23 pairs that differ by 0.2 eV or more. Most compounds, and interface energies, are unchecked. The calculated gaps are 0.11 to 0.14 eV under the measured ones in Hara's thesis (Kyoto University). So these values are this method's, and aren't known to be a real contact's.", "properties": {}}, "notes": ["every interface is clean and at 0 K; the search lets the outer 3 to 4 Å of each crystal mix, which for a reactive metal can take up most or all of the contact, as that may be only 11 Å thick", "the search is short and can miss the lowest arrangement, and the barriers have no image lowering or band bending", "the k-mesh is shifted to leave out the zone's centre, so states at a band's very edge aren't sampled; a negative barrier means that the Fermi level lies in the band, and its size is rough", "VASP supplied the band edges' small steps from the k-mesh to the true extrema, and the spin–orbit shift"], "electron_barrier_eV": 0.81, "hole_barrier_eV": 1.41, "hse06_band_gap_eV": 2.22, "interface_energy_J_per_m2": 1.85, "interface_energy_with_no_reservoir_J_per_m2": 1.93, "values_are": "means over the cells", "cells_without_a_result": 0, "barrier_standard_error_eV": 0.14, "barrier_standard_error_is": "from the 0.27 eV by which such a contact's cells usually scatter", "chemical_potentials_against_the_elements_eV": {"Si": -0.36, "C": -0.36, "Al": 0.0}, "cells": [{"contact_face": "(111)", "contact_strains_percent": [3.2, -5.9], "area_angstrom2": 67.0, "formula": "C65Al55Si65", "electron_barrier_eV": 0.71, "hole_barrier_eV": 1.51, "interface_energy_J_per_m2": 1.83, "rough_electron_barriers_at_the_semiconductors_upper_and_lower_faces_from_the_field_in_its_middle_eV": [0.8, 0.62], "k_mesh": [6, 2, 1], "largest_force_eV_per_angstrom": 0.042, "relaxation_settled": true, "thickest_mixed_layer_angstrom": 0.0, "contact_atoms": 55, "contact_atoms_over_3.6_angstrom_from_the_semiconductors": 40, "structure_from_the_learned_potential": {"lattice_angstrom": [[3.079, 4.354, 0.0], [-9.236, 8.707, 0.0], [4.204, -2.786, 33.952]], "species": ["Al", "Al", "Al", "Al", "Al", "Al", "Al", "Al", "Al", "Al", "Al", "Al", "Al", "Al", "Al", "Al", "Al", "Al", "Al", "Al", "Si", "Si", "Si", "Si", "Si", "C", "C", "C", "C", "C", "C", "C", "C", "C", "C", "Si", "Si", "Si", "Si", "Si", "Si", "C", "Si", "C", "Si", "C", "Si", "C", "Si", "C", "Si", "C", "Si", "C", "Si", "C", "Si", "C", "Si", "C", "Si", "C", "Si", "C", "Si", "C", "Si", "C", "Si", "C", "Si", "C", "Si", "C", "Si", "C", "Si", "C", "Si", "C", "Si", "C", "Si", "C", "Si", "C", "Si", "C", "Si", "C", "Si", "C", "Si", "C", "Si", "C", "Si", "C", "Si", "C", "Si", "C", "Si", "C", "Si", "C", "Si", "C", "Si", "C", "Si", "C", "Si", "C", "Si", "C", "Si", "C", "Si", "C", "Si", "Si", "Si", "Si", "Si", "C", "C", "C", "C", "C", "C", "C", "C", "C", "C", "Si", "Si", "Si", "Si", "Si", "Si", "Si", "Si", "Si", "C", "Si", "C", "C", "C", "C", "Al", "Al", "Al", "Al", "Al", "Al", "Al", "Al", "Al", "Al", "Al", "Al", "Al", "Al", "Al", "Al", "Al", "Al", "Al", "Al", "Al", "Al", "Al", "Al", "Al", "Al", "Al", "Al", "Al", "Al", "Al", "Al", "Al", "Al", "Al"], "cartesian_positions_angstrom": [[-1.046, 4.879, -13.322], [-3.766, 5.335, -13.333], [-3.436, 10.257, -13.255], [-6.258, 10.726, -13.185], [1.749, 4.501, -13.178], [0.132, 2.399, -13.134], [-2.304, 7.564, -13.119], [-2.664, 2.767, -13.126], [-7.75, 8.481, -13.03], [-4.975, 8.063, -12.918], [-1.407, 6.058, -10.996], [-4.752, 5.918, -10.987], [-4.735, 10.235, -10.942], [-1.496, 1.652, -10.942], [-7.724, 10.292, -10.932], [-6.19, 12.532, -10.36], [0.031, 3.888, -10.348], [-3.142, 8.168, -10.341], [-6.269, 8.143, -10.332], [-3.004, 3.981, -10.313], [-4.627, 6.55, -8.436], [-1.528, 6.58, -8.436], [-1.527, 2.235, -8.424], [1.537, 2.222, -8.419], [-4.635, 10.906, -8.422], [-3.089, 7.587, -8.439], [0.011, 3.272, -8.433], [-3.069, 3.27, -8.436], [-6.159, 11.96, -8.436], [-6.17, 7.582, -8.429], [1.544, 5.441, -6.937], [-1.535, 5.44, -6.94], [-7.697, 9.782, -6.935], [-4.623, 5.421, -6.936], [-4.625, 9.77, -6.933], [-3.083, 8.697, -6.944], [-0.001, 0.003, -6.942], [-6.163, 8.697, -6.941], [0.006, 4.365, -6.938], [-3.074, 4.36, -6.936], [-4.621, 10.883, -5.388], [-6.16, 7.616, -5.39], [-1.537, 6.537, -5.387], [-3.076, 3.27, -5.389], [-4.62, 6.531, -5.388], [-3.08, 7.618, -5.391], [-7.696, 10.888, -5.387], [-6.157, 11.975, -5.392], [-1.536, 2.184, -5.386], [0.003, 3.272, -5.391], [-6.157, 8.708, -3.848], [-4.618, 9.796, -3.848], [-3.079, 4.354, -3.848], [-1.539, 5.442, -3.848], [-3.079, 8.708, -3.848], [-4.618, 5.442, -3.848], [-9.236, 8.708, -3.848], [-7.696, 9.796, -3.848], [0.0, 4.354, -3.848], [1.539, 5.442, -3.848], [-4.618, 10.884, -2.309], [-6.157, 7.619, -2.309], [-1.539, 6.531, -2.309], [-3.079, 3.265, -2.309], [-4.618, 6.531, -2.309], [-3.079, 7.619, -2.309], [-7.696, 10.884, -2.309], [-6.157, 11.973, -2.309], [-1.539, 2.177, -2.309], [0.0, 3.265, -2.309], [-6.157, 8.708, -0.77], [-4.618, 9.796, -0.77], [-3.079, 4.354, -0.77], [-1.539, 5.442, -0.77], [-3.079, 8.708, -0.77], [-4.618, 5.442, -0.77], [-9.236, 8.708, -0.77], [-7.696, 9.796, -0.77], [0.0, 4.354, -0.77], [1.539, 5.442, -0.77], [-4.618, 10.884, 0.77], [-6.157, 7.619, 0.77], [-1.539, 6.531, 0.77], [-3.079, 3.265, 0.77], [-4.618, 6.531, 0.77], [-3.079, 7.619, 0.77], [-7.696, 10.884, 0.77], [-6.157, 11.973, 0.77], [-1.539, 2.177, 0.77], [0.0, 3.265, 0.77], [-6.157, 8.708, 2.309], [-4.618, 9.796, 2.309], [-3.079, 4.354, 2.309], [-1.539, 5.442, 2.309], [-3.079, 8.708, 2.309], [-4.618, 5.442, 2.309], [-9.236, 8.708, 2.309], [-7.696, 9.796, 2.309], [0.0, 4.354, 2.309], [1.539, 5.442, 2.309], [-4.618, 10.884, 3.848], [-6.157, 7.619, 3.848], [-1.539, 6.531, 3.848], [-3.079, 3.265, 3.848], [-4.618, 6.531, 3.848], [-3.079, 7.619, 3.848], [-7.696, 10.884, 3.848], [-6.157, 11.973, 3.848], [-1.539, 2.177, 3.848], [0.0, 3.265, 3.848], [-6.157, 8.706, 5.392], [-4.618, 9.794, 5.389], [-3.079, 4.354, 5.394], [-1.539, 5.442, 5.39], [-3.079, 8.706, 5.394], [-4.618, 5.44, 5.391], [-9.235, 8.707, 5.39], [-7.696, 9.795, 5.386], [0.0, 4.355, 5.39], [1.54, 5.442, 5.387], [1.541, 2.18, 6.926], [-1.538, 2.182, 6.927], [-4.617, 10.883, 6.932], [-1.539, 6.532, 6.934], [-4.618, 6.527, 6.938], [-6.156, 11.971, 6.928], [-6.157, 7.614, 6.931], [0.001, 3.267, 6.93], [-3.08, 7.615, 6.936], [-3.079, 3.266, 6.937], [-7.692, 9.792, 8.46], [1.544, 5.441, 8.461], [-4.618, 9.788, 8.47], [-1.537, 5.439, 8.475], [-4.621, 5.433, 8.481], [0.002, -0.005, 8.473], [-6.158, 8.697, 8.478], [0.002, 4.351, 8.479], [-3.083, 8.693, 8.49], [-3.08, 4.347, 8.492], [1.543, 2.178, 10.018], [-4.628, 10.888, 10.03], [-1.532, 2.177, 10.023], [-1.548, 6.533, 10.04], [-6.156, 11.983, 10.032], [-4.639, 6.53, 10.046], [-6.169, 7.626, 10.039], [0.011, 3.272, 10.038], [-3.09, 7.616, 10.051], [-3.074, 3.266, 10.055], [-8.915, 9.02, 11.474], [-5.941, 9.032, 11.486], [0.405, 4.639, 11.478], [-2.874, 9.009, 11.515], [-2.705, 4.628, 11.508], [0.489, 2.553, 13.715], [-4.661, 8.221, 13.73], [-5.972, 10.848, 13.712], [-1.919, 7.774, 13.806], [-7.474, 8.627, 13.745], [-0.808, 5.222, 13.752], [-2.257, 2.983, 13.804], [-3.559, 5.673, 13.788], [-6.279, 6.112, 13.794], [2.006, 4.732, 13.765], [-0.97, 1.989, 16.131], [0.526, 4.189, 16.04], [-2.232, 4.639, 16.076], [-0.648, 6.785, 16.18], [-3.408, 7.219, 16.16], [-6.189, 7.647, 16.105], [-4.991, 5.067, 16.094], [-4.683, 9.835, 16.052], [-7.451, 10.256, 16.044], [-5.918, 12.434, 16.05], [-0.898, 3.649, 18.403], [0.642, 5.796, 18.478], [-2.112, 6.243, 18.54], [-3.667, 4.092, 18.427], [-3.375, 8.853, 18.41], [-6.155, 9.246, 18.37], [-4.89, 6.668, 18.508], [-7.678, 7.084, 18.427], [1.856, 3.176, 18.374], [0.324, 0.967, 18.386]]}, "structure_relaxed_in_r2scan": {"lattice_angstrom": [[3.079, 4.354, 0.0], [-9.236, 8.707, 0.0], [4.22, -2.77, 33.887]], "species": ["Al", "Al", "Al", "Al", "Al", "Al", "Al", "Al", "Al", "Al", "Al", "Al", "Al", "Al", "Al", "Al", "Al", "Al", "Al", "Al", "Si", "Si", "Si", "Si", "Si", "C", "C", "C", "C", "C", "C", "C", "C", "C", "C", "Si", "Si", "Si", "Si", "Si", "Si", "C", "Si", "C", "Si", "C", "Si", "C", "Si", "C", "Si", "C", "Si", "C", "Si", "C", "Si", "C", "Si", "C", "Si", "C", "Si", "C", "Si", "C", "Si", "C", "Si", "C", "Si", "C", "Si", "C", "Si", "C", "Si", "C", "Si", "C", "Si", "C", "Si", "C", "Si", "C", "Si", "C", "Si", "C", "Si", "C", "Si", "C", "Si", "C", "Si", "C", "Si", "C", "Si", "C", "Si", "C", "Si", "C", "Si", "C", "Si", "C", "Si", "C", "Si", "C", "Si", "C", "Si", "C", "Si", "C", "Si", "Si", "Si", "Si", "Si", "C", "C", "C", "C", "C", "C", "C", "C", "C", "C", "Si", "Si", "Si", "Si", "Si", "Si", "Si", "Si", "Si", "C", "Si", "C", "C", "C", "C", "Al", "Al", "Al", "Al", "Al", "Al", "Al", "Al", "Al", "Al", "Al", "Al", "Al", "Al", "Al", "Al", "Al", "Al", "Al", "Al", "Al", "Al", "Al", "Al", "Al", "Al", "Al", "Al", "Al", "Al", "Al", "Al", "Al", "Al", "Al"], "cartesian_positions_angstrom": [[-1.013, 4.847, -13.259], [-3.724, 5.335, -13.248], [-3.42, 10.224, -13.227], [-6.254, 10.678, -13.164], [1.763, 4.457, -13.102], [0.14, 2.357, -13.12], [-2.278, 7.57, -13.097], [-2.647, 2.74, -13.116], [-7.736, 8.43, -12.951], [-4.966, 8.031, -12.876], [-1.437, 6.026, -10.968], [-4.795, 5.868, -10.935], [-4.713, 10.216, -10.918], [-1.494, 1.643, -10.916], [-7.72, 10.282, -10.908], [-6.19, 12.511, -10.362], [0.029, 3.864, -10.365], [-3.166, 8.1, -10.341], [-6.254, 8.136, -10.31], [-3.013, 3.929, -10.336], [-4.632, 6.557, -8.428], [-1.528, 6.589, -8.439], [-1.525, 2.243, -8.43], [1.538, 2.229, -8.423], [-4.636, 10.912, -8.423], [-3.092, 7.593, -8.426], [0.014, 3.283, -8.436], [-3.068, 3.282, -8.436], [-6.159, 11.971, -8.433], [-6.174, 7.591, -8.413], [1.545, 5.448, -6.935], [-1.532, 5.445, -6.938], [-7.698, 9.789, -6.932], [-4.624, 5.423, -6.931], [-4.627, 9.775, -6.93], [-3.086, 8.703, -6.935], [-0.002, 0.011, -6.937], [-6.167, 8.706, -6.929], [0.008, 4.373, -6.937], [-3.072, 4.368, -6.933], [-4.622, 10.887, -5.388], [-6.161, 7.618, -5.386], [-1.537, 6.54, -5.389], [-3.076, 3.273, -5.39], [-4.621, 6.532, -5.389], [-3.081, 7.619, -5.389], [-7.698, 10.892, -5.388], [-6.158, 11.977, -5.392], [-1.536, 2.188, -5.388], [0.002, 3.275, -5.392], [-6.157, 8.708, -3.848], [-4.618, 9.796, -3.848], [-3.079, 4.354, -3.848], [-1.539, 5.442, -3.848], [-3.079, 8.708, -3.848], [-4.618, 5.442, -3.848], [-9.236, 8.708, -3.848], [-7.696, 9.796, -3.848], [0.0, 4.354, -3.848], [1.539, 5.442, -3.848], [-4.618, 10.884, -2.309], [-6.157, 7.619, -2.309], [-1.539, 6.531, -2.309], [-3.079, 3.265, -2.309], [-4.618, 6.531, -2.309], [-3.079, 7.619, -2.309], [-7.696, 10.884, -2.309], [-6.157, 11.973, -2.309], [-1.539, 2.177, -2.309], [0.0, 3.265, -2.309], [-6.157, 8.708, -0.77], [-4.618, 9.796, -0.77], [-3.079, 4.354, -0.77], [-1.539, 5.442, -0.77], [-3.079, 8.708, -0.77], [-4.618, 5.442, -0.77], [-9.236, 8.708, -0.77], [-7.696, 9.796, -0.77], [0.0, 4.354, -0.77], [1.539, 5.442, -0.77], [-4.618, 10.884, 0.77], [-6.157, 7.619, 0.77], [-1.539, 6.531, 0.77], [-3.079, 3.265, 0.77], [-4.618, 6.531, 0.77], [-3.079, 7.619, 0.77], [-7.696, 10.884, 0.77], [-6.157, 11.973, 0.77], [-1.539, 2.177, 0.77], [0.0, 3.265, 0.77], [-6.157, 8.708, 2.309], [-4.618, 9.796, 2.309], [-3.079, 4.354, 2.309], [-1.539, 5.442, 2.309], [-3.079, 8.708, 2.309], [-4.618, 5.442, 2.309], [-9.236, 8.708, 2.309], [-7.696, 9.796, 2.309], [0.0, 4.354, 2.309], [1.539, 5.442, 2.309], [-4.618, 10.884, 3.848], [-6.157, 7.619, 3.848], [-1.539, 6.531, 3.848], [-3.079, 3.265, 3.848], [-4.618, 6.531, 3.848], [-3.079, 7.619, 3.848], [-7.696, 10.884, 3.848], [-6.157, 11.973, 3.848], [-1.539, 2.177, 3.848], [0.0, 3.265, 3.848], [-6.157, 8.705, 5.391], [-4.618, 9.793, 5.389], [-3.079, 4.354, 5.393], [-1.54, 5.443, 5.389], [-3.079, 8.705, 5.394], [-4.618, 5.441, 5.392], [-9.234, 8.708, 5.388], [-7.696, 9.795, 5.386], [-0.0, 4.356, 5.388], [1.54, 5.442, 5.386], [1.542, 2.178, 6.924], [-1.537, 2.179, 6.925], [-4.616, 10.881, 6.931], [-1.539, 6.53, 6.935], [-4.617, 6.526, 6.939], [-6.154, 11.97, 6.926], [-6.156, 7.614, 6.931], [0.002, 3.266, 6.927], [-3.079, 7.615, 6.938], [-3.079, 3.265, 6.936], [-7.688, 9.794, 8.456], [1.548, 5.442, 8.457], [-4.615, 9.79, 8.47], [-1.534, 5.441, 8.473], [-4.617, 5.434, 8.482], [0.004, -0.002, 8.464], [-6.156, 8.7, 8.472], [0.004, 4.353, 8.47], [-3.081, 8.698, 8.484], [-3.078, 4.35, 8.484], [1.543, 2.18, 10.015], [-4.627, 10.889, 10.032], [-1.536, 2.178, 10.019], [-1.548, 6.533, 10.042], [-6.153, 11.987, 10.03], [-4.638, 6.528, 10.051], [-6.165, 7.629, 10.035], [0.012, 3.272, 10.034], [-3.087, 7.618, 10.049], [-3.071, 3.265, 10.049], [-8.907, 9.004, 11.462], [-5.939, 9.004, 11.479], [0.412, 4.625, 11.46], [-2.868, 8.99, 11.497], [-2.704, 4.623, 11.482], [0.479, 2.575, 13.725], [-4.686, 8.205, 13.757], [-5.995, 10.861, 13.732], [-1.941, 7.765, 13.811], [-7.495, 8.636, 13.765], [-0.814, 5.213, 13.746], [-2.278, 2.989, 13.794], [-3.579, 5.66, 13.768], [-6.311, 6.104, 13.78], [1.998, 4.754, 13.772], [-0.978, 2.008, 16.103], [0.535, 4.203, 16.037], [-2.227, 4.66, 16.057], [-0.651, 6.808, 16.147], [-3.409, 7.242, 16.139], [-6.189, 7.661, 16.093], [-4.985, 5.087, 16.078], [-4.681, 9.848, 16.051], [-7.458, 10.272, 16.045], [-5.911, 12.445, 16.056], [-0.886, 3.642, 18.394], [0.649, 5.801, 18.457], [-2.097, 6.251, 18.535], [-3.656, 4.093, 18.412], [-3.366, 8.855, 18.398], [-6.159, 9.246, 18.36], [-4.889, 6.679, 18.506], [-7.686, 7.088, 18.423], [1.855, 3.175, 18.38], [0.319, 0.979, 18.383]]}}, {"contact_face": "(111)", "contact_strains_percent": [3.2, -5.9], "area_angstrom2": 67.0, "formula": "C66Al50Si65", "electron_barrier_eV": 0.72, "hole_barrier_eV": 1.5, "interface_energy_J_per_m2": 1.9, "k_mesh": [4, 4, 1], "largest_force_eV_per_angstrom": 0.059, "relaxation_settled": true, "thickest_mixed_layer_angstrom": 0.4, "contact_atoms": 50, "contact_atoms_over_3.6_angstrom_from_the_semiconductors": 35, "structure_from_the_learned_potential": {"lattice_angstrom": [[-6.157, 4.354, 0.0], [-3.079, -8.707, 0.0], [1.533, -4.436, 33.115]], "species": ["Al", "Al", "Al", "Al", "Al", "Al", "Al", "Al", "Al", "Al", "Al", "Al", "Al", "Al", "Al", "Si", "C", "C", "Si", "C", "Si", "Si", "C", "Si", "C", "C", "C", "Si", "Si", "Si", "C", "C", "C", "Si", "Si", "Si", "C", "Si", "C", "Si", "C", "Si", "C", "Si", "C", "Si", "C", "Si", "C", "Si", "C", "Si", "C", "Si", "C", "Si", "C", "Si", "C", "Si", "C", "Si", "C", "Si", "C", "Si", "C", "Si", "C", "Si", "C", "Si", "C", "Si", "C", "Si", "C", "Si", "C", "Si", "C", "Si", "C", "Si", "C", "Si", "C", "Si", "C", "Si", "C", "Si", "C", "Si", "C", "Si", "C", "Si", "C", "Si", "C", "Si", "C", "Si", "C", "Si", "C", "Si", "C", "Si", "C", "Si", "C", "Si", "C", "Si", "Si", "Si", "Si", "C", "C", "C", "C", "C", "Si", "C", "C", "C", "C", "Si", "Si", "Si", "Si", "Si", "C", "Si", "Si", "Si", "Si", "C", "C", "C", "C", "C", "Si", "Al", "Al", "Al", "Al", "Al", "C", "Al", "Al", "Al", "Al", "Al", "Al", "Al", "Al", "Al", "Al", "Al", "Al", "Al", "Al", "Al", "Al", "Al", "Al", "Al", "Al", "Al", "Al", "Al", "Al", "Al", "Al", "Al", "Al", "Al", "Al"], "cartesian_positions_angstrom": [[-9.182, -4.22, -12.488], [-2.738, 1.07, -12.385], [-7.586, -0.026, -12.291], [-6.476, -4.955, -12.349], [-3.712, -5.962, -12.29], [-5.466, 1.876, -12.31], [-4.195, -3.345, -12.219], [-4.905, -0.816, -12.198], [-2.021, -1.598, -12.185], [-7.535, -2.577, -11.15], [-6.112, 0.288, -10.0], [-2.789, -4.073, -9.983], [-3.379, 0.178, -10.005], [-5.666, -4.105, -9.94], [-0.503, 0.232, -9.949], [-4.62, 2.191, -8.523], [-6.186, 3.254, -8.518], [-6.122, -5.463, -8.524], [-7.683, -2.113, -8.495], [-3.104, -1.108, -8.483], [-1.563, -2.193, -8.463], [-4.585, -6.542, -8.478], [-3.071, -5.411, -8.479], [-4.652, -2.172, -8.452], [-6.151, -1.042, -8.462], [-7.692, -3.279, -6.982], [-4.616, 1.106, -6.939], [-9.235, -4.372, -6.957], [-6.154, -4.376, -6.956], [-3.086, -0.003, -6.939], [-1.534, 1.074, -6.927], [-1.546, -3.265, -6.905], [-4.625, -3.276, -6.912], [-3.08, -4.355, -6.921], [-6.155, 0.015, -6.919], [-4.622, -2.174, -5.383], [-6.156, -5.442, -5.395], [-4.615, 2.183, -5.389], [-6.159, -1.088, -5.388], [-1.541, -2.166, -5.381], [-3.078, -5.45, -5.388], [-4.618, -6.534, -5.389], [-3.084, -1.084, -5.39], [-7.695, -2.183, -5.404], [-6.153, 3.27, -5.394], [-3.079, 0.0, -3.848], [-4.618, -3.265, -3.848], [-6.157, -4.354, -3.848], [-4.618, 1.088, -3.848], [0.0, 0.0, -3.848], [-1.539, -3.265, -3.848], [-3.079, -4.354, -3.848], [-1.539, 1.088, -3.848], [-6.157, 0.0, -3.848], [-7.696, -3.265, -3.848], [-4.618, -6.531, -2.309], [-3.079, -1.088, -2.309], [-4.618, -2.177, -2.309], [-6.157, -5.442, -2.309], [-7.696, -2.177, -2.309], [-6.157, 3.265, -2.309], [-1.539, -2.177, -2.309], [-3.079, -5.442, -2.309], [-4.618, 2.177, -2.309], [-6.157, -1.088, -2.309], [-3.079, -4.354, -0.77], [-1.539, 1.088, -0.77], [-3.079, 0.0, -0.77], [-4.618, -3.265, -0.77], [-6.157, 0.0, -0.77], [-7.696, -3.265, -0.77], [0.0, 0.0, -0.77], [-1.539, -3.265, -0.77], [-6.157, -4.354, -0.77], [-4.618, 1.088, -0.77], [-1.539, -2.177, 0.77], [-3.079, -5.442, 0.77], [-4.618, -6.531, 0.77], [-3.079, -1.088, 0.77], [-4.618, 2.177, 0.77], [-6.157, -1.088, 0.77], [-7.696, -2.177, 0.77], [-6.157, 3.265, 0.77], [-4.618, -2.177, 0.77], [-6.157, -5.442, 0.77], [0.0, 0.0, 2.309], [-1.539, -3.265, 2.309], [-3.079, -4.354, 2.309], [-1.539, 1.088, 2.309], [-6.157, -4.354, 2.309], [-4.618, 1.088, 2.309], [-6.157, 0.0, 2.309], [-7.696, -3.265, 2.309], [-3.079, 0.0, 2.309], [-4.618, -3.265, 2.309], [-7.696, -2.177, 3.848], [-6.157, 3.265, 3.848], [-1.539, -2.177, 3.848], [-3.079, -5.442, 3.848], [-4.618, -2.177, 3.848], [-6.157, -5.442, 3.848], [-4.618, 2.177, 3.848], [-6.157, -1.088, 3.848], [-4.618, -6.531, 3.848], [-3.079, -1.088, 3.848], [-6.156, 0.002, 5.392], [-7.695, -3.268, 5.386], [0.001, -0.002, 5.392], [-1.541, -3.266, 5.385], [-3.08, 0.002, 5.391], [-4.618, -3.266, 5.388], [-6.157, -4.357, 5.392], [-4.618, 1.092, 5.403], [-3.079, -4.355, 5.39], [-1.538, 1.086, 5.386], [-1.543, -2.174, 6.924], [-4.617, -6.53, 6.925], [-4.616, -2.174, 6.929], [-7.694, -2.177, 6.927], [-3.076, -5.448, 6.927], [-6.158, -5.449, 6.931], [-6.153, -1.087, 6.93], [-6.16, 3.26, 6.932], [-3.081, -1.082, 6.931], [-4.62, 2.175, 6.961], [-1.536, -3.279, 8.451], [-7.703, -3.282, 8.456], [-4.616, -3.277, 8.461], [-4.617, -7.614, 8.468], [-6.156, -4.367, 8.476], [-3.076, -4.365, 8.474], [-3.088, -8.72, 8.477], [-6.148, -0.004, 8.482], [-3.084, 0.005, 8.482], [-4.619, 1.104, 8.54], [-1.55, -2.184, 9.992], [-7.7, -2.194, 10.011], [-4.614, -2.177, 10.016], [-4.614, -6.497, 10.016], [-6.171, -1.108, 10.01], [-3.072, -1.097, 10.008], [-6.156, -5.427, 10.047], [-3.067, -5.426, 10.049], [-6.176, 3.268, 10.049], [-4.621, 2.222, 10.132], [-6.253, -3.948, 11.412], [-3.275, -8.354, 11.461], [-3.006, -3.968, 11.476], [-2.912, 0.208, 11.494], [-6.294, 0.142, 11.535], [-4.634, 1.254, 11.796], [-5.088, 2.677, 13.253], [-1.682, -0.749, 13.7], [-4.487, 0.147, 13.67], [-3.948, -2.474, 13.71], [-6.661, -1.6, 13.791], [-3.293, -5.138, 13.878], [-1.245, -3.343, 13.816], [-8.72, -3.393, 13.894], [-5.333, -6.838, 13.948], [-6.059, -4.278, 13.961], [-7.79, -0.466, 16.124], [-5.04, -1.346, 16.121], [-2.283, -2.212, 16.093], [-7.179, -3.092, 16.222], [-4.406, -3.954, 16.18], [-6.259, 3.876, 16.148], [-6.586, -5.703, 16.205], [-3.76, -6.57, 16.226], [-5.615, 1.292, 15.967], [-2.882, 0.385, 16.109], [-8.322, -1.949, 18.572], [-5.556, -2.81, 18.528], [-2.805, -3.707, 18.494], [-7.726, -4.564, 18.568], [-4.948, -5.451, 18.52], [-6.802, 2.392, 18.408], [-4.023, 1.537, 18.448], [-1.256, 0.666, 18.496], [-6.21, -0.208, 18.418], [-3.395, -1.083, 18.412]]}, "structure_relaxed_in_r2scan": {"lattice_angstrom": [[-6.157, 4.354, 0.0], [-3.079, -8.707, 0.0], [1.615, -4.527, 33.078]], "species": ["Al", "Al", "Al", "Al", "Al", "Al", "Al", "Al", "Al", "Al", "Al", "Al", "Al", "Al", "Al", "Si", "C", "C", "Si", "C", "Si", "Si", "C", "Si", "C", "C", "C", "Si", "Si", "Si", "C", "C", "C", "Si", "Si", "Si", "C", "Si", "C", "Si", "C", "Si", "C", "Si", "C", "Si", "C", "Si", "C", "Si", "C", "Si", "C", "Si", "C", "Si", "C", "Si", "C", "Si", "C", "Si", "C", "Si", "C", "Si", "C", "Si", "C", "Si", "C", "Si", "C", "Si", "C", "Si", "C", "Si", "C", "Si", "C", "Si", "C", "Si", "C", "Si", "C", "Si", "C", "Si", "C", "Si", "C", "Si", "C", "Si", "C", "Si", "C", "Si", "C", "Si", "C", "Si", "C", "Si", "C", "Si", "C", "Si", "C", "Si", "C", "Si", "C", "Si", "Si", "Si", "Si", "C", "C", "C", "C", "C", "Si", "C", "C", "C", "C", "Si", "Si", "Si", "Si", "Si", "C", "Si", "Si", "Si", "Si", "C", "C", "C", "C", "C", "Si", "Al", "Al", "Al", "Al", "Al", "C", "Al", "Al", "Al", "Al", "Al", "Al", "Al", "Al", "Al", "Al", "Al", "Al", "Al", "Al", "Al", "Al", "Al", "Al", "Al", "Al", "Al", "Al", "Al", "Al", "Al", "Al", "Al", "Al", "Al", "Al"], "cartesian_positions_angstrom": [[-9.2, -4.232, -12.481], [-2.721, 1.031, -12.371], [-7.624, -0.055, -12.259], [-6.51, -4.998, -12.318], [-3.74, -5.99, -12.252], [-5.481, 1.86, -12.247], [-4.156, -3.378, -12.207], [-4.914, -0.84, -12.177], [-2.018, -1.616, -12.073], [-7.52, -2.602, -11.138], [-6.16, 0.251, -9.985], [-2.775, -4.054, -9.955], [-3.416, 0.134, -10.006], [-5.654, -4.113, -9.922], [-0.535, 0.224, -9.958], [-4.609, 2.198, -8.531], [-6.184, 3.252, -8.527], [-6.109, -5.468, -8.522], [-7.672, -2.114, -8.514], [-3.109, -1.099, -8.471], [-1.571, -2.194, -8.466], [-4.56, -6.539, -8.483], [-3.061, -5.399, -8.475], [-4.652, -2.165, -8.443], [-6.147, -1.038, -8.445], [-7.688, -3.282, -6.988], [-4.614, 1.118, -6.937], [-9.232, -4.375, -6.956], [-6.148, -4.378, -6.951], [-3.088, 0.006, -6.933], [-1.53, 1.075, -6.928], [-1.544, -3.257, -6.897], [-4.623, -3.272, -6.907], [-3.077, -4.348, -6.914], [-6.152, 0.027, -6.911], [-4.62, -2.173, -5.382], [-6.154, -5.443, -5.393], [-4.615, 2.184, -5.389], [-6.158, -1.087, -5.388], [-1.539, -2.165, -5.379], [-3.076, -5.452, -5.389], [-4.615, -6.537, -5.391], [-3.082, -1.082, -5.388], [-7.693, -2.185, -5.41], [-6.152, 3.27, -5.392], [-3.079, 0.0, -3.848], [-4.618, -3.265, -3.848], [-6.157, -4.354, -3.848], [-4.618, 1.088, -3.848], [0.0, 0.0, -3.848], [-1.539, -3.265, -3.848], [-3.079, -4.354, -3.848], [-1.539, 1.088, -3.848], [-6.157, 0.0, -3.848], [-7.696, -3.265, -3.848], [-4.618, -6.531, -2.309], [-3.079, -1.088, -2.309], [-4.618, -2.177, -2.309], [-6.157, -5.442, -2.309], [-7.696, -2.177, -2.309], [-6.157, 3.265, -2.309], [-1.539, -2.177, -2.309], [-3.079, -5.442, -2.309], [-4.618, 2.177, -2.309], [-6.157, -1.088, -2.309], [-3.079, -4.354, -0.77], [-1.539, 1.088, -0.77], [-3.079, 0.0, -0.77], [-4.618, -3.265, -0.77], [-6.157, 0.0, -0.77], [-7.696, -3.265, -0.77], [0.0, 0.0, -0.77], [-1.539, -3.265, -0.77], [-6.157, -4.354, -0.77], [-4.618, 1.088, -0.77], [-1.539, -2.177, 0.77], [-3.079, -5.442, 0.77], [-4.618, -6.531, 0.77], [-3.079, -1.088, 0.77], [-4.618, 2.177, 0.77], [-6.157, -1.088, 0.77], [-7.696, -2.177, 0.77], [-6.157, 3.265, 0.77], [-4.618, -2.177, 0.77], [-6.157, -5.442, 0.77], [0.0, 0.0, 2.309], [-1.539, -3.265, 2.309], [-3.079, -4.354, 2.309], [-1.539, 1.088, 2.309], [-6.157, -4.354, 2.309], [-4.618, 1.088, 2.309], [-6.157, 0.0, 2.309], [-7.696, -3.265, 2.309], [-3.079, 0.0, 2.309], [-4.618, -3.265, 2.309], [-7.696, -2.177, 3.848], [-6.157, 3.265, 3.848], [-1.539, -2.177, 3.848], [-3.079, -5.442, 3.848], [-4.618, -2.177, 3.848], [-6.157, -5.442, 3.848], [-4.618, 2.177, 3.848], [-6.157, -1.088, 3.848], [-4.618, -6.531, 3.848], [-3.079, -1.088, 3.848], [-6.158, 0.002, 5.391], [-7.696, -3.264, 5.386], [-0.001, 0.002, 5.388], [-1.543, -3.264, 5.386], [-3.081, 0.003, 5.39], [-4.62, -3.263, 5.388], [-6.159, -4.354, 5.39], [-4.621, 1.093, 5.403], [-3.081, -4.352, 5.388], [-1.541, 1.09, 5.386], [-1.547, -2.171, 6.924], [-4.62, -6.527, 6.925], [-4.619, -2.173, 6.931], [-7.698, -2.175, 6.927], [-3.08, -5.442, 6.927], [-6.16, -5.442, 6.93], [-6.157, -1.083, 6.931], [-6.165, 3.267, 6.93], [-3.085, -1.075, 6.933], [-4.623, 2.181, 6.957], [-1.543, -3.27, 8.454], [-7.708, -3.271, 8.455], [-4.622, -3.268, 8.464], [-4.623, -7.6, 8.468], [-6.162, -4.358, 8.469], [-3.083, -4.359, 8.47], [-3.094, -8.705, 8.467], [-6.156, 0.006, 8.476], [-3.088, 0.018, 8.478], [-4.626, 1.112, 8.536], [-1.558, -2.168, 9.994], [-7.697, -2.177, 10.012], [-4.617, -2.169, 10.026], [-4.626, -6.489, 10.026], [-6.168, -1.093, 10.005], [-3.083, -1.079, 10.006], [-6.172, -5.406, 10.048], [-3.072, -5.425, 10.054], [-6.187, 3.286, 10.032], [-4.635, 2.242, 10.113], [-6.368, -3.942, 11.416], [-3.331, -8.396, 11.483], [-3.053, -3.965, 11.459], [-2.955, 0.208, 11.5], [-6.312, 0.16, 11.517], [-4.658, 1.287, 11.796], [-5.04, 2.72, 13.274], [-1.695, -0.742, 13.681], [-4.536, 0.155, 13.682], [-3.953, -2.454, 13.726], [-6.672, -1.601, 13.719], [-3.266, -5.115, 13.885], [-1.222, -3.356, 13.855], [-8.716, -3.352, 13.893], [-5.27, -6.835, 13.895], [-6.02, -4.264, 13.95], [-7.783, -0.499, 16.131], [-5.032, -1.37, 16.114], [-2.289, -2.234, 16.094], [-7.15, -3.125, 16.187], [-4.403, -3.985, 16.201], [-6.263, 3.844, 16.112], [-6.57, -5.737, 16.16], [-3.751, -6.583, 16.209], [-5.611, 1.252, 16.014], [-2.878, 0.352, 16.071], [-8.287, -1.998, 18.565], [-5.527, -2.87, 18.556], [-2.783, -3.768, 18.495], [-7.69, -4.624, 18.534], [-4.913, -5.503, 18.535], [-6.771, 2.362, 18.435], [-3.966, 1.478, 18.437], [-1.206, 0.612, 18.462], [-6.18, -0.262, 18.418], [-3.355, -1.138, 18.408]]}}, {"contact_face": "(110)", "contact_strains_percent": [6.2, -6.7], "area_angstrom2": 67.0, "formula": "C72Al52Si70", "electron_barrier_eV": 0.82, "hole_barrier_eV": 1.4, "interface_energy_J_per_m2": 1.89, "k_mesh": [6, 2, 1], "largest_force_eV_per_angstrom": 0.061, "relaxation_settled": true, "thickest_mixed_layer_angstrom": 0.2, "contact_atoms": 52, "contact_atoms_over_3.6_angstrom_from_the_semiconductors": 36, "structure_from_the_learned_potential": {"lattice_angstrom": [[3.079, 4.354, 0.0], [-9.236, 8.707, 0.0], [-1.532, 2.163, 35.738]], "species": ["Al", "Al", "Al", "Al", "Al", "Al", "Al", "Al", "Al", "Al", "Al", "Al", "C", "Al", "Al", "Al", "Al", "Al", "Si", "C", "Si", "C", "Si", "C", "Si", "C", "Si", "C", "C", "C", "Si", "C", "Si", "Si", "C", "Si", "Si", "C", "Si", "C", "Si", "C", "Si", "C", "Si", "C", "Si", "C", "Si", "C", "Si", "C", "Si", "C", "Si", "C", "Si", "C", "Si", "C", "Si", "C", "Si", "C", "Si", "C", "Si", "C", "Si", "C", "Si", "C", "Si", "C", "Si", "C", "Si", "C", "Si", "C", "Si", "C", "Si", "C", "Si", "C", "Si", "C", "Si", "C", "Si", "C", "Si", "C", "Si", "C", "Si", "C", "Si", "C", "Si", "C", "Si", "C", "Si", "C", "Si", "C", "Si", "C", "Si", "C", "Si", "C", "Si", "C", "Si", "C", "Si", "C", "Si", "Si", "C", "Si", "C", "C", "Si", "C", "C", "C", "C", "Si", "Si", "C", "Si", "Si", "C", "Si", "C", "C", "Si", "Si", "Si", "Si", "C", "C", "C", "Si", "C", "Si", "Si", "C", "C", "C", "Si", "Si", "Si", "C", "Al", "Al", "Al", "Al", "C", "Al", "Al", "Al", "Al", "Al", "Al", "Al", "Al", "Al", "Al", "Al", "Al", "Al", "Al", "Al", "Al", "Al", "Al", "Al", "Al", "Al", "Al", "Al", "Al", "Al", "Al", "Al", "Al", "Al", "Al", "Al"], "cartesian_positions_angstrom": [[-7.496, 10.466, -13.531], [-4.08, 8.237, -13.507], [-2.118, 3.761, -13.472], [-5.599, 6.052, -13.462], [-0.538, 5.946, -13.373], [-6.284, 12.833, -12.864], [-6.732, 8.266, -12.322], [0.281, 3.604, -12.186], [-3.055, 6.034, -12.188], [-1.53, 8.192, -12.135], [-4.966, 10.384, -11.935], [-1.548, 1.708, -11.382], [-4.618, 9.918, -10.082], [-8.898, 8.908, -10.108], [-3.05, 8.79, -10.023], [-3.384, 4.736, -9.904], [-0.383, 4.676, -9.902], [-6.197, 8.834, -9.898], [-4.617, 10.902, -8.527], [-6.152, 12.0, -8.541], [-1.57, 2.24, -8.513], [-0.021, 3.283, -8.494], [1.531, 2.213, -8.525], [-3.099, 3.311, -8.477], [-1.521, 6.531, -8.437], [-3.053, 7.579, -8.458], [-4.603, 6.524, -8.425], [-6.149, 7.566, -8.421], [-4.623, 9.794, -6.955], [1.528, 5.449, -6.977], [-0.004, 0.007, -6.982], [-7.694, 9.804, -6.96], [-3.085, 8.7, -6.929], [0.001, 4.342, -6.932], [-1.531, 5.432, -6.899], [-6.151, 8.699, -6.927], [-3.081, 4.356, -6.908], [-4.619, 5.427, -6.891], [-4.621, 10.883, -5.406], [-6.162, 7.621, -5.378], [-1.541, 6.537, -5.377], [-3.075, 3.259, -5.38], [-4.624, 6.536, -5.376], [-3.083, 7.618, -5.381], [-7.691, 10.885, -5.402], [-6.158, 11.984, -5.412], [-1.537, 2.176, -5.4], [0.004, 3.26, -5.388], [-6.157, 8.708, -3.848], [-4.618, 9.796, -3.848], [-3.079, 4.354, -3.848], [-1.539, 5.442, -3.848], [-3.079, 8.708, -3.848], [-4.618, 5.442, -3.848], [-9.236, 8.708, -3.848], [-7.696, 9.796, -3.848], [0.0, 4.354, -3.848], [1.539, 5.442, -3.848], [-4.618, 10.884, -2.309], [-6.157, 7.619, -2.309], [-1.539, 6.531, -2.309], [-3.079, 3.265, -2.309], [-4.618, 6.531, -2.309], [-3.079, 7.619, -2.309], [-7.696, 10.884, -2.309], [-6.157, 11.973, -2.309], [-1.539, 2.177, -2.309], [0.0, 3.265, -2.309], [-6.157, 8.708, -0.77], [-4.618, 9.796, -0.77], [-3.079, 4.354, -0.77], [-1.539, 5.442, -0.77], [-3.079, 8.708, -0.77], [-4.618, 5.442, -0.77], [-9.236, 8.708, -0.77], [-7.696, 9.796, -0.77], [0.0, 4.354, -0.77], [1.539, 5.442, -0.77], [-4.618, 10.884, 0.77], [-6.157, 7.619, 0.77], [-1.539, 6.531, 0.77], [-3.079, 3.265, 0.77], [-4.618, 6.531, 0.77], [-3.079, 7.619, 0.77], [-7.696, 10.884, 0.77], [-6.157, 11.973, 0.77], [-1.539, 2.177, 0.77], [0.0, 3.265, 0.77], [-6.157, 8.708, 2.309], [-4.618, 9.796, 2.309], [-3.079, 4.354, 2.309], [-1.539, 5.442, 2.309], [-3.079, 8.708, 2.309], [-4.618, 5.442, 2.309], [-9.236, 8.708, 2.309], [-7.696, 9.796, 2.309], [0.0, 4.354, 2.309], [1.539, 5.442, 2.309], [-4.618, 10.884, 3.848], [-6.157, 7.619, 3.848], [-1.539, 6.531, 3.848], [-3.079, 3.265, 3.848], [-4.618, 6.531, 3.848], [-3.079, 7.619, 3.848], [-7.696, 10.884, 3.848], [-6.157, 11.973, 3.848], [-1.539, 2.177, 3.848], [0.0, 3.265, 3.848], [-6.158, 8.709, 5.384], [-4.619, 9.796, 5.385], [-3.077, 4.35, 5.396], [-1.539, 5.44, 5.39], [-3.078, 8.707, 5.385], [-4.616, 5.438, 5.384], [-9.237, 8.71, 5.394], [-7.697, 9.798, 5.386], [0.001, 4.353, 5.397], [1.538, 5.446, 5.398], [-4.617, 6.529, 6.92], [-6.158, 7.616, 6.915], [-4.621, 10.887, 6.926], [1.538, 2.178, 6.931], [-3.078, 7.614, 6.918], [-1.538, 6.525, 6.933], [-6.16, 11.978, 6.936], [0.001, 3.268, 6.943], [-1.536, 2.175, 6.952], [-3.077, 3.26, 6.945], [-7.7, 9.796, 8.46], [-4.614, 5.434, 8.455], [-4.621, 9.792, 8.456], [-6.163, 8.709, 8.451], [-3.079, 8.709, 8.452], [-1.536, 5.435, 8.474], [-3.077, 4.351, 8.489], [0.005, 4.354, 8.495], [1.539, 5.45, 8.507], [-0.002, -0.003, 8.495], [-6.158, 7.599, 9.967], [-3.072, 7.605, 9.975], [-4.62, 6.529, 9.987], [-7.689, 10.873, 10.012], [-4.623, 10.872, 10.009], [-1.54, 6.518, 10.018], [-6.161, 11.966, 10.039], [0.003, 3.271, 10.049], [-3.089, 3.269, 10.063], [-1.543, 2.183, 10.074], [-7.688, 9.736, 11.5], [-6.141, 8.695, 11.505], [-3.061, 8.704, 11.515], [-4.593, 9.75, 11.535], [-4.637, 5.484, 11.557], [-1.56, 5.458, 11.578], [-3.109, 4.414, 11.597], [-0.008, 4.388, 11.615], [0.002, 0.01, 11.615], [1.547, 5.464, 11.631], [1.505, 2.296, 12.975], [-1.928, 6.855, 12.982], [-4.912, 6.914, 12.975], [-4.582, 10.957, 13.103], [-6.152, 12.083, 13.164], [-1.194, 2.377, 13.193], [-3.09, 3.874, 14.466], [2.742, 3.835, 15.016], [-6.133, 5.998, 15.201], [-4.586, 8.2, 15.261], [-1.25, 5.767, 15.257], [0.964, 1.724, 15.399], [-1.664, 1.937, 15.946], [-2.07, 8.109, 16.453], [-7.13, 8.216, 16.536], [-3.646, 5.922, 16.551], [-5.614, 10.401, 16.583], [0.206, 3.923, 16.611], [-6.136, 5.999, 17.994], [-4.558, 8.155, 18.028], [1.122, 1.703, 18.063], [-2.456, 3.777, 17.888], [2.625, 3.934, 17.984], [-1.013, 6.031, 17.983], [-7.078, 8.198, 19.404], [-5.597, 10.422, 19.405], [0.038, 3.893, 19.409], [-3.494, 5.947, 19.407], [-1.476, 1.697, 19.418], [-2.012, 8.188, 19.407], [1.125, 1.704, 20.751], [2.632, 3.931, 20.837], [-1.016, 6.027, 20.828], [-4.559, 8.155, 20.783], [-2.464, 3.776, 20.94], [-6.135, 5.999, 20.813]]}, "structure_relaxed_in_r2scan": {"lattice_angstrom": [[3.079, 4.354, 0.0], [-9.236, 8.707, 0.0], [-1.519, 2.173, 35.676]], "species": ["Al", "Al", "Al", "Al", "Al", "Al", "Al", "Al", "Al", "Al", "Al", "Al", "C", "Al", "Al", "Al", "Al", "Al", "Si", "C", "Si", "C", "Si", "C", "Si", "C", "Si", "C", "C", "C", "Si", "C", "Si", "Si", "C", "Si", "Si", "C", "Si", "C", "Si", "C", "Si", "C", "Si", "C", "Si", "C", "Si", "C", "Si", "C", "Si", "C", "Si", "C", "Si", "C", "Si", "C", "Si", "C", "Si", "C", "Si", "C", "Si", "C", "Si", "C", "Si", "C", "Si", "C", "Si", "C", "Si", "C", "Si", "C", "Si", "C", "Si", "C", "Si", "C", "Si", "C", "Si", "C", "Si", "C", "Si", "C", "Si", "C", "Si", "C", "Si", "C", "Si", "C", "Si", "C", "Si", "C", "Si", "C", "Si", "C", "Si", "C", "Si", "C", "Si", "C", "Si", "C", "Si", "C", "Si", "Si", "C", "Si", "C", "C", "Si", "C", "C", "C", "C", "Si", "Si", "C", "Si", "Si", "C", "Si", "C", "C", "Si", "Si", "Si", "Si", "C", "C", "C", "Si", "C", "Si", "Si", "C", "C", "C", "Si", "Si", "Si", "C", "Al", "Al", "Al", "Al", "C", "Al", "Al", "Al", "Al", "Al", "Al", "Al", "Al", "Al", "Al", "Al", "Al", "Al", "Al", "Al", "Al", "Al", "Al", "Al", "Al", "Al", "Al", "Al", "Al", "Al", "Al", "Al", "Al", "Al", "Al", "Al"], "cartesian_positions_angstrom": [[-7.568, 10.422, -13.531], [-4.113, 8.21, -13.497], [-2.105, 3.752, -13.46], [-5.632, 6.031, -13.435], [-0.554, 5.963, -13.402], [-6.3, 12.745, -12.967], [-6.778, 8.247, -12.298], [0.284, 3.609, -12.165], [-3.05, 6.001, -12.186], [-1.551, 8.169, -12.124], [-4.988, 10.353, -11.936], [-1.525, 1.62, -11.368], [-4.606, 9.924, -10.085], [-8.861, 8.891, -10.118], [-3.045, 8.786, -10.013], [-3.403, 4.688, -9.904], [-0.37, 4.701, -9.872], [-6.196, 8.856, -9.87], [-4.611, 10.904, -8.519], [-6.145, 12.005, -8.551], [-1.571, 2.246, -8.511], [-0.017, 3.285, -8.5], [1.538, 2.216, -8.525], [-3.088, 3.33, -8.462], [-1.502, 6.544, -8.432], [-3.052, 7.576, -8.454], [-4.604, 6.522, -8.432], [-6.147, 7.57, -8.419], [-4.62, 9.792, -6.957], [1.531, 5.45, -6.979], [0.001, 0.01, -6.981], [-7.689, 9.809, -6.96], [-3.078, 8.7, -6.925], [0.003, 4.345, -6.928], [-1.526, 5.44, -6.897], [-6.148, 8.7, -6.922], [-3.076, 4.371, -6.895], [-4.62, 5.434, -6.889], [-4.619, 10.882, -5.405], [-6.162, 7.622, -5.379], [-1.537, 6.536, -5.374], [-3.072, 3.26, -5.381], [-4.623, 6.537, -5.372], [-3.08, 7.618, -5.382], [-7.69, 10.882, -5.402], [-6.157, 11.985, -5.415], [-1.534, 2.176, -5.4], [0.007, 3.262, -5.391], [-6.157, 8.708, -3.848], [-4.618, 9.796, -3.848], [-3.079, 4.354, -3.848], [-1.539, 5.442, -3.848], [-3.079, 8.708, -3.848], [-4.618, 5.442, -3.848], [-9.236, 8.708, -3.848], [-7.696, 9.796, -3.848], [0.0, 4.354, -3.848], [1.539, 5.442, -3.848], [-4.618, 10.884, -2.309], [-6.157, 7.619, -2.309], [-1.539, 6.531, -2.309], [-3.079, 3.265, -2.309], [-4.618, 6.531, -2.309], [-3.079, 7.619, -2.309], [-7.696, 10.884, -2.309], [-6.157, 11.973, -2.309], [-1.539, 2.177, -2.309], [0.0, 3.265, -2.309], [-6.157, 8.708, -0.77], [-4.618, 9.796, -0.77], [-3.079, 4.354, -0.77], [-1.539, 5.442, -0.77], [-3.079, 8.708, -0.77], [-4.618, 5.442, -0.77], [-9.236, 8.708, -0.77], [-7.696, 9.796, -0.77], [0.0, 4.354, -0.77], [1.539, 5.442, -0.77], [-4.618, 10.884, 0.77], [-6.157, 7.619, 0.77], [-1.539, 6.531, 0.77], [-3.079, 3.265, 0.77], [-4.618, 6.531, 0.77], [-3.079, 7.619, 0.77], [-7.696, 10.884, 0.77], [-6.157, 11.973, 0.77], [-1.539, 2.177, 0.77], [0.0, 3.265, 0.77], [-6.157, 8.708, 2.309], [-4.618, 9.796, 2.309], [-3.079, 4.354, 2.309], [-1.539, 5.442, 2.309], [-3.079, 8.708, 2.309], [-4.618, 5.442, 2.309], [-9.236, 8.708, 2.309], [-7.696, 9.796, 2.309], [0.0, 4.354, 2.309], [1.539, 5.442, 2.309], [-4.618, 10.884, 3.848], [-6.157, 7.619, 3.848], [-1.539, 6.531, 3.848], [-3.079, 3.265, 3.848], [-4.618, 6.531, 3.848], [-3.079, 7.619, 3.848], [-7.696, 10.884, 3.848], [-6.157, 11.973, 3.848], [-1.539, 2.177, 3.848], [0.0, 3.265, 3.848], [-6.158, 8.709, 5.383], [-4.618, 9.796, 5.386], [-3.076, 4.351, 5.395], [-1.538, 5.442, 5.392], [-3.077, 8.709, 5.383], [-4.615, 5.44, 5.386], [-9.236, 8.71, 5.393], [-7.696, 9.798, 5.386], [0.001, 4.353, 5.396], [1.539, 5.446, 5.399], [-4.614, 6.532, 6.918], [-6.155, 7.617, 6.915], [-4.619, 10.889, 6.923], [1.539, 2.179, 6.926], [-3.075, 7.618, 6.918], [-1.536, 6.528, 6.932], [-6.16, 11.978, 6.938], [0.003, 3.269, 6.943], [-1.534, 2.176, 6.951], [-3.075, 3.263, 6.948], [-7.699, 9.8, 8.459], [-4.61, 5.44, 8.455], [-4.618, 9.794, 8.456], [-6.162, 8.712, 8.445], [-3.074, 8.713, 8.447], [-1.532, 5.437, 8.476], [-3.074, 4.354, 8.491], [0.009, 4.354, 8.493], [1.543, 5.452, 8.51], [0.003, -0.001, 8.493], [-6.158, 7.609, 9.962], [-3.064, 7.616, 9.971], [-4.614, 6.547, 9.971], [-7.685, 10.876, 10.005], [-4.616, 10.875, 10.001], [-1.535, 6.524, 10.011], [-6.158, 11.968, 10.042], [0.008, 3.277, 10.046], [-3.084, 3.273, 10.069], [-1.537, 2.185, 10.074], [-7.684, 9.744, 11.5], [-6.14, 8.695, 11.507], [-3.04, 8.719, 11.507], [-4.59, 9.751, 11.531], [-4.628, 5.508, 11.54], [-1.555, 5.464, 11.584], [-3.11, 4.426, 11.596], [0.001, 4.392, 11.612], [0.009, 0.016, 11.608], [1.554, 5.472, 11.642], [1.508, 2.317, 12.957], [-1.912, 6.881, 12.955], [-4.94, 6.865, 12.983], [-4.579, 10.961, 13.092], [-6.142, 12.096, 13.173], [-1.159, 2.358, 13.208], [-3.067, 3.801, 14.448], [2.717, 3.813, 15.027], [-6.16, 5.982, 15.206], [-4.578, 8.164, 15.275], [-1.248, 5.779, 15.247], [0.924, 1.709, 15.388], [-1.68, 1.864, 16.052], [-2.081, 8.133, 16.489], [-7.16, 8.2, 16.523], [-3.629, 5.918, 16.558], [-5.641, 10.379, 16.588], [0.142, 3.886, 16.621], [-6.152, 5.993, 17.96], [-4.574, 8.144, 18.013], [1.136, 1.695, 18.043], [-2.471, 3.796, 17.893], [2.611, 3.941, 17.938], [-1.0, 6.036, 17.957], [-7.113, 8.179, 19.384], [-5.618, 10.414, 19.384], [0.07, 3.888, 19.385], [-3.512, 5.948, 19.388], [-1.458, 1.69, 19.4], [-2.017, 8.177, 19.384], [1.14, 1.696, 20.727], [2.62, 3.938, 20.838], [-1.001, 6.035, 20.806], [-4.572, 8.146, 20.758], [-2.475, 3.799, 20.896], [-6.148, 5.994, 20.804]]}}, {"contact_face": "(110)", "contact_strains_percent": [-5.6, -5.6], "area_angstrom2": 40.2, "formula": "C44Al36Si41", "electron_barrier_eV": 1.0, "hole_barrier_eV": 1.22, "interface_energy_J_per_m2": 1.78, "k_mesh": [6, 4, 1], "largest_force_eV_per_angstrom": 0.087, "relaxation_settled": true, "thickest_mixed_layer_angstrom": 0.4, "contact_atoms": 36, "contact_atoms_over_3.6_angstrom_from_the_semiconductors": 25, "structure_from_the_learned_potential": {"lattice_angstrom": [[3.079, 4.354, 0.0], [-6.157, 4.354, 0.0], [1.874, -3.2, 36.95]], "species": ["Al", "Al", "Al", "Al", "Al", "Al", "Al", "Al", "Al", "C", "C", "Al", "Al", "Al", "Si", "Si", "C", "C", "C", "Si", "Si", "C", "C", "Si", "Si", "C", "Si", "Si", "C", "C", "C", "Si", "Si", "C", "Si", "C", "Si", "C", "Si", "C", "Si", "C", "Si", "C", "Si", "C", "Si", "C", "Si", "C", "Si", "C", "Si", "C", "Si", "C", "Si", "C", "Si", "C", "Si", "C", "Si", "C", "Si", "C", "Si", "C", "Si", "C", "Si", "C", "Si", "C", "Si", "C", "Si", "C", "Si", "C", "Si", "Si", "C", "C", "C", "Si", "C", "C", "C", "Si", "Si", "Si", "Si", "Si", "C", "Al", "C", "C", "Al", "Al", "Al", "Al", "Al", "Al", "Al", "Al", "Al", "Al", "Al", "Al", "Al", "Al", "Al", "Al", "Al", "Al", "Al", "Al", "Al", "Al", "Al"], "cartesian_positions_angstrom": [[0.647, 4.599, -15.753], [-2.206, 6.642, -15.664], [-3.632, 4.378, -15.604], [-1.124, 2.624, -15.243], [-4.601, 6.59, -14.335], [-3.156, 8.895, -14.211], [-0.366, 6.873, -13.591], [0.475, 4.464, -13.133], [-2.729, 5.063, -13.064], [-3.159, 3.495, -11.778], [0.061, 3.37, -11.622], [-1.527, 2.277, -11.624], [-4.47, 6.677, -11.51], [-1.81, 6.898, -11.355], [-0.002, 4.39, -10.065], [-3.075, 4.387, -10.066], [-1.539, 1.077, -10.03], [-1.553, 5.457, -9.996], [-4.607, 5.424, -9.983], [-0.006, 0.034, -9.955], [-1.53, 2.18, -8.499], [-3.074, 3.26, -8.514], [-0.004, 3.281, -8.493], [1.526, 2.18, -8.466], [-1.536, 6.525, -8.463], [-3.081, 7.613, -8.438], [-3.077, 4.351, -6.954], [0.001, 4.354, -6.943], [-1.54, 1.096, -6.935], [-4.619, 5.442, -6.923], [-1.539, 5.44, -6.922], [-0.003, 0.008, -6.917], [-1.539, 6.529, -5.39], [-3.08, 3.267, -5.398], [-4.616, 6.53, -5.389], [-3.078, 7.619, -5.381], [-1.54, 2.18, -5.396], [0.002, 3.266, -5.392], [-3.079, 4.354, -3.848], [-1.539, 5.442, -3.848], [-6.157, 4.354, -3.848], [-4.618, 5.442, -3.848], [0.0, 4.354, -3.848], [-1.539, 1.088, -3.848], [-1.539, 6.531, -2.309], [-3.079, 3.265, -2.309], [-4.618, 6.531, -2.309], [-3.079, 7.619, -2.309], [-1.539, 2.177, -2.309], [0.0, 3.265, -2.309], [-3.079, 4.354, -0.77], [-1.539, 5.442, -0.77], [-6.157, 4.354, -0.77], [-4.618, 5.442, -0.77], [0.0, 4.354, -0.77], [-1.539, 1.088, -0.77], [-1.539, 6.531, 0.77], [-3.079, 3.265, 0.77], [-4.618, 6.531, 0.77], [-3.079, 7.619, 0.77], [-1.539, 2.177, 0.77], [0.0, 3.265, 0.77], [-3.079, 4.354, 2.309], [-1.539, 5.442, 2.309], [-6.157, 4.354, 2.309], [-4.618, 5.442, 2.309], [0.0, 4.354, 2.309], [-1.539, 1.088, 2.309], [-1.539, 6.531, 3.848], [-3.079, 3.265, 3.848], [-4.618, 6.531, 3.848], [-3.079, 7.619, 3.848], [-1.539, 2.177, 3.848], [0.0, 3.265, 3.848], [-3.08, 4.352, 5.395], [-1.542, 5.441, 5.386], [-6.156, 4.355, 5.392], [-4.617, 5.442, 5.382], [-0.001, 4.354, 5.399], [-1.54, 1.09, 5.389], [1.543, 2.182, 6.923], [-1.547, 2.187, 6.932], [-3.088, 3.262, 6.928], [-3.077, 7.622, 6.926], [0.005, 3.262, 6.939], [-1.539, 6.518, 6.948], [-1.538, 5.402, 8.459], [-4.611, 5.44, 8.452], [-1.555, 1.106, 8.475], [-0.011, 0.015, 8.466], [-3.063, 4.343, 8.487], [-0.01, 4.353, 8.498], [1.561, 2.209, 9.979], [-1.559, 2.22, 10.027], [-3.144, 7.7, 10.023], [-1.555, 6.591, 10.049], [0.008, 3.244, 10.066], [-3.028, 3.33, 10.08], [-0.231, 0.374, 11.406], [-3.451, 4.689, 11.458], [0.186, 4.406, 11.694], [-1.595, 5.786, 13.14], [1.963, 3.441, 13.613], [-3.002, 3.475, 13.727], [0.5, 1.237, 13.74], [-0.522, 3.596, 14.73], [-3.492, 5.653, 15.263], [1.124, 5.661, 14.977], [-2.041, 7.813, 15.32], [0.223, 1.407, 16.667], [-2.649, 3.418, 16.604], [1.741, 3.55, 16.727], [-1.093, 5.567, 16.623], [-1.922, 7.808, 18.114], [1.036, 5.722, 18.295], [-3.444, 5.616, 18.16], [-0.524, 3.551, 18.372], [-1.247, 5.736, 19.918], [1.922, 3.466, 19.623], [-2.822, 3.524, 19.859], [0.366, 1.269, 19.631]]}, "structure_relaxed_in_r2scan": {"lattice_angstrom": [[3.079, 4.354, 0.0], [-6.157, 4.354, 0.0], [1.916, -3.189, 36.907]], "species": ["Al", "Al", "Al", "Al", "Al", "Al", "Al", "Al", "Al", "C", "C", "Al", "Al", "Al", "Si", "Si", "C", "C", "C", "Si", "Si", "C", "C", "Si", "Si", "C", "Si", "Si", "C", "C", "C", "Si", "Si", "C", "Si", "C", "Si", "C", "Si", "C", "Si", "C", "Si", "C", "Si", "C", "Si", "C", "Si", "C", "Si", "C", "Si", "C", "Si", "C", "Si", "C", "Si", "C", "Si", "C", "Si", "C", "Si", "C", "Si", "C", "Si", "C", "Si", "C", "Si", "C", "Si", "C", "Si", "C", "Si", "C", "Si", "Si", "C", "C", "C", "Si", "C", "C", "C", "Si", "Si", "Si", "Si", "Si", "C", "Al", "C", "C", "Al", "Al", "Al", "Al", "Al", "Al", "Al", "Al", "Al", "Al", "Al", "Al", "Al", "Al", "Al", "Al", "Al", "Al", "Al", "Al", "Al", "Al", "Al"], "cartesian_positions_angstrom": [[0.595, 4.631, -15.736], [-2.247, 6.593, -15.64], [-3.701, 4.355, -15.6], [-1.086, 2.571, -15.325], [-4.638, 6.613, -14.373], [-3.161, 8.867, -14.239], [-0.372, 6.873, -13.616], [0.448, 4.446, -13.144], [-2.807, 5.091, -13.06], [-3.146, 3.489, -11.791], [0.078, 3.384, -11.607], [-1.512, 2.289, -11.597], [-4.469, 6.677, -11.498], [-1.776, 6.874, -11.349], [0.011, 4.396, -10.041], [-3.064, 4.388, -10.047], [-1.527, 1.083, -10.02], [-1.54, 5.452, -9.986], [-4.596, 5.427, -9.98], [0.006, 0.029, -9.958], [-1.522, 2.182, -8.486], [-3.07, 3.254, -8.512], [0.005, 3.277, -8.49], [1.536, 2.182, -8.455], [-1.534, 6.522, -8.45], [-3.074, 7.615, -8.439], [-3.073, 4.352, -6.946], [0.005, 4.354, -6.936], [-1.536, 1.094, -6.936], [-4.615, 5.441, -6.924], [-1.535, 5.44, -6.918], [0.001, 0.006, -6.912], [-1.538, 6.53, -5.383], [-3.077, 3.265, -5.399], [-4.616, 6.531, -5.384], [-3.077, 7.619, -5.383], [-1.537, 2.178, -5.392], [0.003, 3.266, -5.393], [-3.079, 4.354, -3.848], [-1.539, 5.442, -3.848], [-6.157, 4.354, -3.848], [-4.618, 5.442, -3.848], [0.0, 4.354, -3.848], [-1.539, 1.088, -3.848], [-1.539, 6.531, -2.309], [-3.079, 3.265, -2.309], [-4.618, 6.531, -2.309], [-3.079, 7.619, -2.309], [-1.539, 2.177, -2.309], [0.0, 3.265, -2.309], [-3.079, 4.354, -0.77], [-1.539, 5.442, -0.77], [-6.157, 4.354, -0.77], [-4.618, 5.442, -0.77], [0.0, 4.354, -0.77], [-1.539, 1.088, -0.77], [-1.539, 6.531, 0.77], [-3.079, 3.265, 0.77], [-4.618, 6.531, 0.77], [-3.079, 7.619, 0.77], [-1.539, 2.177, 0.77], [0.0, 3.265, 0.77], [-3.079, 4.354, 2.309], [-1.539, 5.442, 2.309], [-6.157, 4.354, 2.309], [-4.618, 5.442, 2.309], [0.0, 4.354, 2.309], [-1.539, 1.088, 2.309], [-1.539, 6.531, 3.848], [-3.079, 3.265, 3.848], [-4.618, 6.531, 3.848], [-3.079, 7.619, 3.848], [-1.539, 2.177, 3.848], [0.0, 3.265, 3.848], [-3.079, 4.351, 5.39], [-1.541, 5.44, 5.39], [-6.153, 4.354, 5.386], [-4.614, 5.442, 5.387], [0.001, 4.354, 5.392], [-1.536, 1.088, 5.392], [1.548, 2.182, 6.919], [-1.543, 2.186, 6.927], [-3.084, 3.26, 6.931], [-3.072, 7.623, 6.93], [0.01, 3.26, 6.939], [-1.534, 6.518, 6.94], [-1.531, 5.398, 8.456], [-4.604, 5.441, 8.458], [-1.55, 1.112, 8.478], [-0.006, 0.023, 8.455], [-3.056, 4.344, 8.476], [0.001, 4.352, 8.484], [1.576, 2.222, 9.969], [-1.548, 2.229, 10.025], [-3.135, 7.712, 10.017], [-1.544, 6.603, 10.02], [0.016, 3.246, 10.065], [-3.017, 3.336, 10.08], [-0.251, 0.343, 11.418], [-3.461, 4.689, 11.442], [0.173, 4.406, 11.685], [-1.602, 5.773, 13.177], [1.966, 3.415, 13.636], [-3.029, 3.501, 13.737], [0.499, 1.209, 13.767], [-0.53, 3.584, 14.722], [-3.51, 5.661, 15.291], [1.093, 5.663, 14.943], [-2.032, 7.822, 15.348], [0.197, 1.411, 16.667], [-2.649, 3.399, 16.607], [1.719, 3.564, 16.718], [-1.104, 5.557, 16.612], [-1.932, 7.806, 18.1], [1.013, 5.719, 18.322], [-3.461, 5.623, 18.111], [-0.53, 3.537, 18.354], [-1.269, 5.737, 19.883], [1.914, 3.465, 19.586], [-2.855, 3.546, 19.827], [0.37, 1.264, 19.572]]}}], "notes_on_the_results": {"notes": ["the search could add or remove atoms at the chemical potentials given, as if from a reservoir, and the interface energy includes what that gained; had the two crystals been their only source, with pure elements left over, the same cells would give 1.93 J/m², or less if those elements reacted in turn"]}, "run_times": ["structure search with the learned potential PET-MAD, 4 runs (121 to 194 atoms): 953 to 1,104 s each on 16 vCPUs (AMD EPYC).", "r²SCAN relaxation in our DFT code, 4 runs (121 to 194 atoms): 69 to 171 s each on 16 vCPUs (AMD EPYC, Intel Xeon).", "r²SCAN single point in our DFT code (185 atoms): 308 s on 16 vCPUs (AMD EPYC).", "r²SCAN single point in our DFT code, 3 runs (121 to 194 atoms): 54 to 265 s each on 16 vCPUs (AMD EPYC, Intel Xeon)."]}